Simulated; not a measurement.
{"step": "(Cp)* + O* → cyclo[CCHCHCHCH]* + OH*", "abbreviations": {"Cp": "cyclopentadienyl, C5H5"}, "face": "Rh(100)", "about": "Part of a network of reactions for the thermal atomic layer deposition of Rh on itself. The slab was cut from the crystal at rev-vdW-DF2's lattice (a = 3.811 Å), and is 7.6 Å thick, with its lowest 60% of atoms held. In rev-vdW-DF2 its surface energy is 14% above that of the lowest face that was tried, (111). In rev-vdW-DF2's tests of this slab with Cl, CO and an adatom, a finer k-mesh than the energies' moved an energy of adsorption by up to 0.01 eV (0.6%), a wider cell (where the site was the same) by 0.007 eV (0.4%), and more held layers by 0.02 eV (1.1%), where the percentages are of those energies' mean size.", "method": "Plane-wave PAW DFT in our DFT code. rev-vdW-DF2 made the structures and vibrations, from starts that learned potentials proposed, and r²SCAN+rVV10, optB88-vdW and RPBE are single points on those structures. optB88-vdW is close kin to rev-vdW-DF2, so their agreement shows little, and RPBE has no dispersion, so it binds large fragments too weakly. A star marks what is adsorbed. Each fragment is alone in its cell on a clean face, where a film that grows is crowded and rough. Energies are electronic, with no zero-point energy unless they say so. The slab is Rh80, with its lowest 48 atoms held, in a cell of 1.16 nm² by 25 Å, with a dipole correction. Its k-mesh is 2×2 shifted for structures and 3×3 for energies, which are extrapolated from a Gaussian smearing of 0.2 eV. Each energy had a search for lower electronic states. rev-vdW-DF2's also tested for a magnet, and the other methods have spin only where it found one. Wavenumbers are with the slab held still, so by the reduced mass the stretch of a bond to one of its atoms is too low, by up to about half where that atom is much the lighter. Reactants and products are each at their lowest found, and apart, from runs that aren't among those timed here. Atoms count as bonded within 1.22 times the sum of their covalent radii plus 0.1 Å, and hollows of different stacking aren't told apart.", "search": "The learned potential PET-MAD began 18 scans and 40 guesses with the bonds half made, and refined the lowest, which it also tried at 24 other places. Another learned potential climbed from 32 copies of the lowest tops. DFT tried 2 of the lowest paths, and a lower one may exist. Moves between sites and conformers are taken to be faster than the step. One calculator jumped between all these structures, which is the likely cause of any warning on its trajectory's energy.", "known_errors": ["Against 15 barriers of small molecules on Ru, Rh, Ir and NiAl, derived from measurements (three are those of functionals that match molecular beams, one of them RPBE), the mean absolute error was 0.41 eV (46% of the mean size) in rev-vdW-DF2, 0.50 (55%) in r²SCAN+rVV10, 0.35 (39%) in optB88-vdW and 0.16 (18%) in RPBE. On average rev-vdW-DF2 put the 7 from the gas 0.56 eV (77%) too low, the 5 splittings on the surface 0.29 eV (31%) too low and the 3 recombinations 0.28 eV (22%) too high. In rev-vdW-DF2, 29 differences between them of over 0.2 eV (0.87 on average) were 58% off, and 86% had the right sign. So rev-vdW-DF2 missed our pass mark (0.2 eV and 25%, with differences under 50% off and 85% right in sign). RPBE met it. Trends between faces are barely tested. No measured case had a halogen, a precursor or a large ligand, or was on Mo or a silicide.", "A random 162 steps were searched again on PET-MAD alone, about three times as hard and from another seed. In rev-vdW-DF2 its top was over 0.1 eV lower (about 14% of a typical barrier) in 24, and that much higher in 11. Only 10 of the lower ones were converged saddles that lead to the products, and those were at most 0.5 eV lower.", "As a test of the program alone, VASP made r²SCAN+rVV10 single points on the same structures for 1099 steps of smaller fragments without spin. Its barriers differed from our DFT code's by a mean 0.004 eV (0.6% of their mean size), and by at most 0.03."], "outcome": "The top is a saddle that was converged on DFT's forces, with a negative curvature along its mode. DFT relaxations from its two sides gave the structures before and after it. Those could stop at 0.05 eV/Å, so either may be a shelf and no true minimum.", "top_above_the_reactants_eV": {"rev-vdW-DF2": 1.25, "r²SCAN+rVV10": 1.32, "optB88-vdW": 1.29, "RPBE": 1.26, "range": "0.07 eV, 5% of their mean size (0.07 eV without RPBE)"}, "reaction_energy_eV": {"rev-vdW-DF2": 0.8, "r²SCAN+rVV10": 0.82, "optB88-vdW": 0.79, "RPBE": 0.7, "range": "0.12 eV, 15% of their mean size (0.03 eV without RPBE)", "signs": "agree"}, "rates": {"about": "By transition-state theory, at kT/h over the highest in free energy of the top and the two sides, with no tunnelling, diffusion or count of equivalent paths. Where two fragments meet, a constant is per site, and is to be multiplied by both coverages. The adsorbate's atoms vibrate harmonically on a rigid slab, with imaginary modes and those under 50 cm⁻¹ raised to that, which understates the entropy of what is loosely bound.", "°C": [200, 300, 400], "forward": {"rev-vdW-DF2_zero_point_change_to_the_top_eV": -0.09, "rev-vdW-DF2_prefactor_over_the_top_at_300_°C_per_s": "1.1e+12", "log10_rate_constant_per_s": {"rev-vdW-DF2": [-0.3, 1.9, 3.4], "r²SCAN+rVV10": [-1.0, 1.3, 2.9], "optB88-vdW": [-0.7, 1.5, 3.1], "RPBE": [-0.3, 1.8, 3.4], "range": [0.7, 0.6, 0.5], "range_without_RPBE": [0.7, 0.6, 0.5]}}, "backward": {"rev-vdW-DF2_zero_point_change_to_the_top_eV": -0.09, "rev-vdW-DF2_prefactor_over_the_top_at_300_°C_per_s": "1.7e+12", "log10_rate_constant_per_s": {"rev-vdW-DF2": [8.4, 9.1, 9.5], "r²SCAN+rVV10": [7.8, 8.6, 9.1], "optB88-vdW": [7.9, 8.6, 9.1], "RPBE": [7.3, 8.1, 8.7], "range": [1.1, 1.0, 0.8], "range_without_RPBE": [0.6, 0.5, 0.4]}}}, "in_rev-vdW-DF2": {"apart": {"(Cp)*": "C to 1 Rh (×5)", "O*": "O to 4 Rh", "cyclo[CCHCHCHCH]*": "C to 1 Rh (×5)", "OH*": "O to 2 Rh"}, "along_the_path": {"before": {"eV_against_the_top_on_the_structures_mesh": -1.17, "parting_C3–H4_Å": 1.09, "forming_H4–O11_Å": 2.25, "bonded": "C to 1 Rh (×4); C to 2 Rh; O to 2 Rh"}, "top": {"eV_against_the_top_on_the_structures_mesh": 0.0, "parting_C3–H4_Å": 1.62, "forming_H4–O11_Å": 1.08, "bonded": "C to 1 Rh (×3); C to 2 Rh (×2); O to 2 Rh"}, "after": {"eV_against_the_top_on_the_structures_mesh": -0.42, "parting_C3–H4_Å": 3.13, "forming_H4–O11_Å": 0.98, "bonded": "C to 2 Rh (×2); C to 1 Rh (×3); O to 2 Rh"}}, "at_the_top": {"bonds_to_the_slab_Å": {"C1–Rh(s)": [2.14], "C3–Rh(s)": [2.13, 2.54], "C5–Rh(s)": [2.29, 2.51], "C7–Rh(s)": [2.17], "C9–Rh(s)": [2.14], "O11–Rh(s)": [2.02, 2.03]}, "own_bonds_Å": {"C1–C3": 1.47, "C3–C5": 1.46, "C5–C7": 1.46, "C1–C9": 1.48, "C7–C9": 1.47}, "bader_charge_e": -0.84, "bader_charges_e": {"C1": -0.12, "C3": -0.27, "C5": -0.12, "C7": -0.1, "C9": -0.1, "O11": -0.92}, "work_function_eV": {"clean": 5.37, "with_it": 4.94}, "d_band_centre_of_the_bonded_atoms_when_clean_eV": -1.7, "largest_move_of_a_slab_atom_Å": 0.11, "wavenumbers_cm-1": "233i 104 121 175 296 333 359 361 450 542 582 714 728 748 748 799 850 905 935 955 1006 1016 1076 1159 1192 1216 1275 1291 1597 3021 3032 3056 3084", "structure_Å": "C1 0.00 0.00 1.99; H2 -0.86 0.48 2.47; C3 1.32 0.63 1.90; H4 1.19 2.25 1.88; C5 2.31 -0.42 2.04; H6 3.32 -0.28 2.41; C7 1.64 -1.71 2.10; H8 2.05 -2.57 2.63; C9 0.19 -1.46 2.07; H10 -0.50 -2.09 2.65; O11 1.04 3.27 1.55; Rh(s) -0.36 0.70 -0.01; Rh(s) 2.40 0.74 0.07; Rh(s) 2.37 -1.99 0.08; Rh(s) -0.33 -1.97 0.05; Rh(s) -0.36 3.43 0.10; Rh(s) 2.43 3.46 0.09"}}, "run_times": ["a search for a fragment's poses with the learned potential PET-MAD (90 atoms): 1,056 s on 16 vCPUs (Intel Xeon).", "a search for a step's saddles with the learned potential PET-MAD (91 atoms): 1,114 s on 16 vCPUs (Intel Xeon).", "rev-vdW-DF2 search for a saddle and its ends in our DFT code, with the learned potential PET-MAD choosing the steps (91 atoms): 1,099 s on 16 vCPUs (AMD EPYC).", "rev-vdW-DF2 relaxation of a slab in our DFT code (80 atoms): 67 s on 16 vCPUs (Intel Xeon).", "rev-vdW-DF2 single point on a slab in our DFT code, with a search for lower electronic states, 3 runs (80 to 91 atoms): 36 to 1,630 s each on 16 vCPUs (AMD EPYC, Intel Xeon).", "r²SCAN+rVV10 single point on a slab in our DFT code, with a search for lower electronic states, 2 runs (80 to 91 atoms): 157 to 779 s each on 16 vCPUs (AMD EPYC, Intel Xeon).", "optB88-vdW single point on a slab in our DFT code, with a search for lower electronic states, 2 runs (80 to 91 atoms): 129 to 215 s each on 16 vCPUs (Intel Xeon).", "RPBE single point on a slab in our DFT code, with a search for lower electronic states, 2 runs (80 to 91 atoms): 153 to 193 s each on 16 vCPUs (Intel Xeon).", "searches for saddles and their ends with a learned potential, and not DFT (91 atoms): 6 s on one shared H100.", "rev-vdW-DF2 force constants of an adsorbate by finite differences in our DFT code, 2 runs (91 atoms): 645 to 826 s each on 16 vCPUs (AMD EPYC)."]}